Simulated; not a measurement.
{"formula": "LiAcNI", "space_group": "R3m", "property": "spin–orbit splittings at the band edges", "method": {"name": "r²SCAN with spin–orbit coupling", "program": "dft", "known_error": "In our tests on 11 semiconductors with no atom heavier than tellurium, r²SCAN's split-off energies were typically 5% under the measured ones (in Carrier and Wei, arXiv:cond-mat/0403409), while its gaps are usually too narrow, and its spin splittings have had only one test against measurement (Sakano et al., arXiv:1205.3005)."}, "notes": ["The bands, and so the gap, were made self-consistent with spin–orbit coupling, with no atom moved.", "Coordinates of k are in the reciprocal axes of the conventional cell.", "The remaining notes are on the crystal's structure and ground state.", "The gap in r²SCAN+rVV10 is typically 20 to 30% too narrow, by our tests.", "With spin–orbit coupling a gap in r²SCAN+rVV10 is usually too narrow, so it needn't be nearer the real one than the gap without."], "values": {"r²SCAN_gap_without_the_coupling_eV": 1.96, "r²SCAN_gap_with_the_coupling_eV": 1.81, "valence_top_at": "near k = (0.45, 0.1, 0.51)", "conduction_bottom_at": "Γ", "valence_spin_splitting_meV": 250, "valence_spin_splitting_coefficient_α_eV_Å": 1.1, "conduction_spin_splitting_meV": 0, "conduction_spin_splitting_coefficient_α_eV_Å": 0.08}, "structure": {"cell": {"a": 4.092, "c": 20.83}, "sites": [["Li", "3a", 0, 0, 0], ["Ac", "3a", 0, 0, 0.4575], ["N", "3a", 0, 0, 0.0904], ["I", "3a", 0, 0, 0.2635]], "relaxed_in": "r²SCAN+rVV10", "starting_structure": "a calculated one from the Alexandria database"}, "ground_state": {"method": "r²SCAN+rVV10", "program": "dft", "energy_above_hull_meV_per_atom": 26, "magnetic_order": "none"}, "notes_on_the_results": {"notes": ["Without the coupling, neither edge is a threefold level that lies clear of the other bands, so no split-off energy is given.", "Spins at the valence edge: the band's two branches lie 255 meV apart. The edge lies 0.152 Å⁻¹ from the zone-boundary point k = (0.5, 0, 0.5), where time reversal makes them meet, and 88 meV higher than the band there. Near that point they part by 2αk, with a linear coefficient α of 1.07 eV Å along [0 1 0] and next to nothing across it. The spins keep mostly to one axis, roughly along [2 1 1]. Their component along it makes up 100% of their squared length, with each direction of k weighted by its splitting squared. The points that are equivalent to it, or nearly, have other axes, and over them all the share is 86%. Rashba's pattern makes up 50% of the spins' squared length, with the same weights.", "Spins at the conduction edge: the band's two branches lie within 1 meV of each other. Near Γ they part by 2αk, with a linear coefficient α of 0.08 eV Å across [0 0 1] and next to nothing along it. The spins circle round the point at right angles to k, in Rashba's pattern. Their component along any one axis makes up at most 50% of their squared length, with each direction of k weighted by its splitting squared. Rashba's pattern makes up 100% of the spins' squared length, with the same weights."]}, "run_times": {"this_property": ["r²SCAN single point, 2 runs (4 atoms): 9 s (108 k-points) and 21 s (400 k-points) on 4 vCPUs (Intel Xeon).", "r²SCAN single point with band energies, 3 runs (4 atoms, 108 k-points): from 14 s (bands at 35 k-points) to 17 s (bands at 68 k-points) on 4 vCPUs (Intel Xeon), summing to 45 s.", "r²SCAN+SOC single point with band energies (4 atoms, 108 k-points, with a search for the band edges over many further k-points): 42 s on 16 vCPUs (Intel Xeon).", "Together these used 16 vCPU-minutes."]}}